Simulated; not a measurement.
{"formula": "Ag3WO3F3", "space_group": "R3", "property": "Seebeck coefficient against doping and temperature", "of": {"carriers": "holes"}, "method": {"name": "Boltzmann equation at a constant relaxation time, on r²SCAN's bands with spin–orbit coupling", "program": "The DFT code and BoltzTraP2 26.3.1", "known_error": "In our only tests with gaps over 1 eV in r²SCAN, on three oxides and TiCoSb, whose gaps reach 2.2 eV, it fell short of all 14 measured coefficients, typically by a third."}, "notes": ["BoltzTraP2 interpolated the bands from 210 k-points that symmetry leaves distinct, and misses further points near the edges by about 1 meV.", "Each mass is that of one parabolic band with as many holes and the same conductivity or Seebeck coefficient.", "While one sign of carrier conducts, the coefficient depends on how the relaxation time changes with energy, and not on its length. The second set of values has scattering in proportion to the density of states, which in doped crystals missed measurements by more, nearly always falling short, and sometimes had the wrong sign.", "Doping only moves the Fermi level in the static crystal's bands, which is crude at 10²¹ per cm³. Phonon drag and polarons are left out, and whether the crystal can be so doped or so heated isn't calculated.", "The remaining notes are on the crystal's structure and ground state.", "r²SCAN puts Cu's and Ag's filled d levels too high, so such a compound's gap is typically 0.8 to 1.5 eV too narrow, and can close."], "caution": "Some of these results are doubtful; see the notes after them.", "values": {"net_doping_per_cm3": [1e+18, 1e+19, 1e+20, 1e+21], "seebeck_coefficient_microvolt_per_K": {"300 K": [719, 521, 323, 139], "600 K": [785, 586, 388, 191], "900 K": [814, 616, 418, 218]}, "seebeck_coefficient_with_scattering_by_density_of_states_microvolt_per_K": {"300 K": [680, 482, 284, 90], "600 K": [747, 549, 350, 155], "900 K": [783, 587, 388, 191]}, "seebeck_coefficient_by_axis_microvolt_per_K": {"a": {"300 K": [719, 521, 323, 139], "600 K": [784, 586, 387, 190], "900 K": [812, 614, 415, 216]}, "c": {"300 K": [714, 516, 318, 134], "600 K": [833, 635, 438, 255], "900 K": [905, 708, 510, 318]}}, "conductivity_over_relaxation_time_1e18_per_ohm_m_s": {"300 K": [0.0081, 0.081, 0.8, 7.3], "600 K": [0.006, 0.06, 0.59, 5.4], "900 K": [0.0044, 0.044, 0.44, 4.1]}, "conductivity_over_relaxation_time_by_axis_1e18_per_ohm_m_s": {"a": {"300 K": [0.012, 0.12, 1.2, 11], "600 K": [0.0088, 0.088, 0.88, 8.0], "900 K": [0.0065, 0.065, 0.64, 6.0]}, "c": {"300 K": [0.00034, 0.0034, 0.034, 0.3], "600 K": [0.00028, 0.0028, 0.028, 0.27], "900 K": [0.0003, 0.003, 0.03, 0.3]}}, "fermi_level_below_the_valence_band_top_eV": {"300 K": [-0.16, -0.1, -0.04, 0.04], "600 K": [-0.38, -0.26, -0.14, -0.01], "900 K": [-0.61, -0.43, -0.25, -0.06]}, "conductivity_mass_in_electron_masses": {"300 K": [3.5, 3.5, 3.5, 3.8], "600 K": [4.7, 4.7, 4.8, 5.2], "900 K": [6.4, 6.4, 6.4, 6.9]}, "seebeck_mass_in_electron_masses": {"300 K": [5.7, 5.7, 5.7, 5.5], "600 K": [4.8, 4.8, 4.7, 4.5], "900 K": [4.0, 4.0, 4.0, 3.7]}, "highest_power_factor_over_relaxation_time_1e10_W_per_m_K2_s": {"300 K": 14, "600 K": 20, "900 K": 19}, "doping_at_that_power_factor_per_cm3": {"300 K": 7e+20, "600 K": 1e+21, "900 K": 1e+21}, "seebeck_coefficient_at_that_power_factor_microvolt_per_K": {"300 K": 161, "600 K": 191, "900 K": 218}, "gap_of_these_bands_eV": 1.87}, "structure": {"cell": {"a": 5.949, "c": 13.728}, "sites": [["Ag", "3a", 0, 0, 0], ["Ag", "3a", 0, 0, 0.2253], ["Ag", "3a", 0, 0, 0.4865], ["W", "3a", 0, 0, 0.7554], ["O", "9b", 0.0261, 0.2817, 0.8123], ["F", "9b", 0.0957, 0.6925, 0.3183]], "relaxed_in": "r²SCAN", "starting_structure": "a calculated one, made by putting other elements into a structure from the Materials Project or the Crystallography Open Database and relaxing it with the learned potential PET-OMat"}, "ground_state": {"method": "r²SCAN", "program": "dft", "energy_above_hull_meV_per_atom": 0, "magnetic_order": "none"}, "notes_on_the_results": {"notes": ["The bands have a gap of 1.87 eV, against a gap of 1.95 eV without spin–orbit coupling.", "Within 0.3 eV of their top, the valence bands have maxima at a point near k = (0.63, −0.32, 0.52) (2 valleys, in one spin–orbit branch), at a point near k = (0.35, 0.32, 0.38) (2 valleys, in one spin–orbit branch, 0.07 eV lower), at the zone-boundary point k = (0, 0, 1.5) (one valley, in one spin–orbit branch, 0.21 eV lower), at the zone-boundary point k = (0.5, 0, 0.5) (3 valleys, in one spin–orbit branch, 0.25 eV lower) and further off at other points. Here k is in the reciprocal axes of the conventional cell. Valleys with a barrier of under 15 meV between them count as one. Where the coupling parts the spins, a valley that is named for a point may lie beside it.", "The values without an axis are for grains of all orientations side by side. It can conduct under 5% as well along c as it does at best, so the coefficient there is of little use.", "The highest power factor is sought among the dopings of 10¹⁷ to 10²¹ per cm³ that give the coefficient the carriers' own sign, and leave the Fermi level within 0.5 eV of the gap. At 600 and 900 K it is still rising at one of those limits.", "The remaining notes are on the crystal's structure and ground state.", "The crystal's relaxation moved far from the starting structure."]}, "run_times": {"this_property": ["r²SCAN+SOC single point with band energies, 3 runs (10 atoms, 4×4×4 k-mesh): from 8 s (bands at 8 k-points) to 23 s (bands at 182 k-points) on 16 vCPUs (AMD EPYC), summing to 45 s.", "BoltzTraP2, band interpolation and Boltzmann transport (10 atoms, 18 bands, 210 irreducible k-points): 10 s on 4 vCPUs (AMD EPYC).", "BoltzTraP2, band interpolation and search for valleys (10 atoms, 18 bands, 210 irreducible k-points): 3 s on 4 vCPUs (AMD EPYC).", "Together these used 13 vCPU-minutes."]}}